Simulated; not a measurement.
{"material": "Bi(0001) on Ti-ended PbTiO₃(100) (tetragonal perovskite structure)", "family": "metal films on oxides and halides", "design": {"metal": "Bi(0001)", "substrate": "PbTiO3(100):Ti"}, "interface": "Bi(0001) on Ti-ended PbTiO₃(100) (tetragonal perovskite structure)", "metal_structure": "α-arsenic", "model": "A clean film on a clean face, at 0 K. It is strained to a common cell with at least six of its atoms to a layer, and never to a smaller one or a multiple of that, even where the two lattices match, so it usually meets the face at many different sites. The work of adhesion is the work to part them, or twice the metal's surface energy if that is less. The contact angle follows from it by the Young–Dupré equation.", "method": "r²SCAN+rVV10 with PAW at 450 eV, in the DFT code. The learned potential PET-MAD searched for the face's reconstruction and the film's placing, and DFT relaxed the lowest that it found, with the ceramic's lower half held and the film's outer layers rigid. There is no dipole correction. Each material's crystal and surface energy, and an insulator's band edges, were calculated once beforehand, and aren't among this design's timed runs.", "check_against_measurements": {"summary": "The work of adhesion was compared with published wetting, mostly read at second hand (Harding 1970, Ogino 1973, Li 1992, Gladkikh 2015, and others). Nearly all is of liquid drops, whose works were divided by 0.78, the median ratio of the liquids' measured tensions to the calculated surface energies. On 46 pairs, changes were 0.73 J/m² off, against 0.84 for predicting none, but changes of substrate alone were no better than predicting none, and Fe, Co and Ni on silica came out about 1 J/m² too low. So the least change is supported only for a change of metal. A single contact angle, fitted to all pairs, does better, at 0.60. Pairs that reacted in the laboratory were left out, though some are allowed here, such as Ti on MgO. The angle was not scored, and the height and the barrier are unchecked. Three pairs that were found later, on Y₂O₃ and BaTiO₃, were missed by 0.4 to 0.6 J/m², and leave those figures nearly as they are. Only 16 of the listed crystals were compared, so the rest are unchecked, as are films of Sb, Bi and compounds.", "properties": {"work of adhesion": {"bar": "missed, with an error in a change of 0.73 J/m² where at most 0.45 was allowed, and 73% of signs right where 80% were needed", "least_change_taken_as_resolved": "0.8 J/m²"}}, "failed": {"a work of adhesion's change between two substrates": "an error in a change of 0.68 J/m², against a bar of 0.45 and 0.60 for predicting no change"}}, "known_limit": "The work to part is the strained film's, while the metal's surface energy is the unstrained one. The contact angle, the cap on the work of adhesion and any interface energy therefore mix the two, and may be biased where the strain changes the film's area by over 5%, as it does in this cell. The size of that bias wasn't calculated.", "warnings": ["This face's ending names its highest atoms, or an ionic crystal's highest cation, which needn't make up its whole outer plane.", "There is no Hubbard U, and no spin unless the metal is a magnet, so electrons that pass to the oxide's cations are poorly described.", "There is no spin–orbit coupling, which weakens the bonds of metallic bismuth, and lowers the conduction edge of a compound of lead or bismuth."], "work_of_adhesion_J_per_m2": 0.42, "work_to_part_J_per_m2": 0.42, "work_to_part_before_sides_relax_J_per_m2": 0.43, "work_to_part_by_PET_MAD_J_per_m2": 0.19, "given_back_as_sides_relax_J_per_m2": {"film": 0.0, "ceramic": 0.01}, "contact_angle_degrees": 70, "metal_surface_energy_J_per_m2": 0.31, "ceramic_surface_energy_mean_of_both_faces_J_per_m2": 1.07, "first_layer_above_highest_ceramic_atom_angstrom": 2.89, "first_layer_to_nearest_ceramic_atom": {"Bi–Ti": {"least_angstrom": 3.14, "mean_angstrom": 3.31, "film_atoms": 7, "film_atoms_near_the_least": 6, "near_means_within_angstrom": 0.35}, "Bi–O": {"least_angstrom": 3.04, "mean_angstrom": 3.28, "film_atoms": 7, "film_atoms_near_the_least": 5, "near_means_within_angstrom": 0.35}, "Bi–Pb": {"least_angstrom": 5.04, "mean_angstrom": 5.26, "film_atoms": 7, "film_atoms_near_the_least": 5, "near_means_within_angstrom": 0.35}}, "in_the_top_angstrom_of_a_cell_of_the_bare_face": "2 O and 1 Ti", "area_angstrom2": 130.6, "film_principal_strains": [0.0656, -0.0104], "angle_as_laid_between_film_shortest_in_plane_bond_and_face_shortest_repeat_degrees": 31.9, "k_mesh": [4, 2, 1], "electron_barrier_with_HSE06_edges_eV": 1.54, "ceramic_HSE06_gap_on_its_mesh_eV": 2.93, "barrier_range_over_the_middle_atoms_eV": 0.27, "barrier_definition": "The bulk's HSE06 conduction edge, lined up on the electrostatic potential at the slab's middle atoms, less the slab's r²SCAN+rVV10 Fermi level. The range is the span of those atoms' line-ups. That span is between single sites of a thin, relaxed slab, and isn't the mean's error. In 173 test designs the innermost atoms alone moved the mean by at most about 0.25 eV.", "bulk_HSE06_and_r2SCAN_edges_seconds_on_16_CPUs": 9, "crystals": ["PbTiO₃ is indexed in P4mm, with a = 3.874 Å, c = 4.215 Å, as DFT relaxed it. It started from the Crystallography Open Database's entry 2107521, which PET-MAD relaxed first.", "Bi is indexed in R-3m, with a = 4.521 Å, c = 12.034 Å, as DFT relaxed it. It started from the Crystallography Open Database's entry 9009658, which PET-MAD relaxed first."], "structure_relaxed_by_PET_MAD": {"cell_angstrom": [[-7.749, 0.0, 0.0], [-3.874, -16.86, 0.0], [0.0, 0.0, 33.418]], "elements": ["Ti", "Ti", "Ti", "Ti", "Ti", "Ti", "Ti", "Ti", "O", "O", "O", "O", "O", "O", "O", "O", "O", "O", "O", "O", "O", "O", "O", "O", "Pb", "Pb", "Pb", "Pb", "Pb", "Pb", "Pb", "Pb", "O", "O", "O", "O", "O", "O", "O", "O", "Ti", "Ti", "Ti", "Ti", "Ti", "Ti", "Ti", "Ti", "O", "O", "O", "O", "O", "O", "O", "O", "O", "O", "O", "O", "O", "O", "O", "O", "Pb", "Pb", "Pb", "Pb", "Pb", "Pb", "Pb", "Pb", "O", "O", "O", "O", "O", "O", "O", "O", "Ti", "Ti", "Ti", "Ti", "Ti", "Ti", "Ti", "Ti", "O", "O", "O", "O", "O", "O", "O", "O", "O", "O", "O", "O", "O", "O", "O", "O", "Pb", "Pb", "Pb", "Pb", "Pb", "Pb", "Pb", "Pb", "O", "O", "O", "O", "O", "O", "O", "O", "Bi", "Bi", "Bi", "Bi", "Bi", "Bi", "Bi", "Bi", "Bi", "Bi", "Bi", "Bi", "Bi", "Bi", "Bi", "Bi", "Bi", "Bi", "Bi", "Bi", "Bi", "Bi", "Bi", "Bi", "Bi", "Bi", "Bi", "Bi", "Bi", "Bi", "Bi", "Bi", "Bi", "Bi", "Bi", "Bi", "Bi", "Bi", "Bi", "Bi", "Bi", "Bi"], "positions_angstrom": [[-5.805, -14.643, 15.046], [-5.81, -10.394, 15.075], [-5.817, -6.178, 15.095], [-9.681, -14.604, 15.091], [-9.678, -10.36, 15.047], [-1.93, -6.15, 15.012], [-1.931, -1.96, 15.004], [-5.817, -1.953, 15.098], [-5.808, -16.401, 15.036], [-5.808, -12.146, 15.072], [-5.808, -7.923, 15.121], [-9.682, -16.347, 15.152], [-9.682, -12.116, 15.12], [-1.938, -7.914, 15.078], [-1.938, -3.729, 15.044], [-5.809, -3.697, 15.14], [-7.726, -14.302, 15.25], [-7.745, -10.064, 15.249], [-7.759, -5.853, 15.252], [-3.886, -14.298, 15.257], [-3.87, -10.061, 15.24], [-3.859, -5.847, 15.226], [-3.849, -1.648, 15.225], [-7.765, -1.65, 15.249], [-7.74, -12.611, 13.384], [-7.729, -8.39, 13.342], [-7.72, -4.176, 13.334], [-3.864, -12.606, 13.391], [-3.88, -8.382, 13.38], [-3.895, -4.168, 13.384], [-7.762, -16.823, 13.365], [-3.848, -16.823, 13.331], [-5.808, -14.276, 13.23], [-5.816, -10.043, 13.238], [-5.823, -5.836, 13.246], [-9.686, -14.282, 13.254], [-9.68, -10.058, 13.228], [-1.924, -5.844, 13.205], [-1.925, -1.635, 13.199], [-5.82, -1.623, 13.248], [-5.808, -14.597, 11.247], [-5.807, -10.384, 11.251], [-5.807, -6.167, 11.251], [-9.684, -14.59, 11.252], [-9.686, -10.384, 11.243], [-1.938, -6.171, 11.234], [-1.937, -1.96, 11.233], [-5.807, -1.95, 11.249], [-5.808, -16.352, 11.267], [-5.812, -12.139, 11.273], [-5.815, -7.923, 11.272], [-9.688, -16.35, 11.269], [-9.685, -12.141, 11.266], [-1.935, -7.927, 11.258], [-1.933, -3.714, 11.252], [-5.816, -3.708, 11.27], [-7.749, -14.227, 11.273], [-7.747, -10.007, 11.271], [-7.745, -5.793, 11.265], [-3.871, -14.228, 11.273], [-3.873, -10.014, 11.271], [-3.876, -5.801, 11.268], [-3.876, -1.585, 11.27], [-7.744, -1.578, 11.266], [-7.749, -12.668, 9.332], [-7.749, -8.453, 9.332], [-7.749, -4.238, 9.332], [-3.874, -12.668, 9.332], [-3.874, -8.453, 9.332], [-3.874, -4.238, 9.332], [-3.874, -0.023, 9.332], [-7.749, -0.023, 9.332], [-5.812, -14.251, 9.332], [-5.812, -10.036, 9.332], [-5.812, -5.821, 9.332], [-9.686, -14.251, 9.332], [-9.686, -10.036, 9.332], [-1.937, -5.821, 9.332], [-1.937, -1.606, 9.332], [-5.812, -1.606, 9.332], [-5.812, -14.628, 7.343], [-5.812, -10.413, 7.343], [-5.812, -6.198, 7.343], [-9.686, -14.628, 7.343], [-9.686, -10.413, 7.343], [-1.937, -6.198, 7.343], [-1.937, -1.983, 7.343], [-5.812, -1.983, 7.343], [-5.81, -16.406, 7.339], [-5.81, -12.191, 7.339], [-5.81, -7.976, 7.339], [-9.684, -16.406, 7.339], [-9.684, -12.191, 7.339], [-1.935, -7.976, 7.339], [-1.935, -3.761, 7.339], [-5.81, -3.761, 7.339], [-7.748, -14.23, 7.377], [-7.748, -10.015, 7.377], [-7.748, -5.8, 7.377], [-3.874, -14.23, 7.377], [-3.874, -10.015, 7.377], [-3.874, -5.8, 7.377], [-3.874, -1.585, 7.377], [-7.748, -1.585, 7.377], [-7.752, -12.861, 5.5], [-7.752, -8.646, 5.5], [-7.752, -4.431, 5.5], [-3.878, -12.861, 5.5], [-3.878, -8.646, 5.5], [-3.878, -4.431, 5.5], [-3.878, -0.216, 5.5], [-7.752, -0.216, 5.5], [-5.811, -14.241, 5.501], [-5.811, -10.026, 5.501], [-5.811, -5.811, 5.501], [-9.686, -14.241, 5.501], [-9.686, -10.026, 5.501], [-1.937, -5.811, 5.501], [-1.937, -1.596, 5.501], [-5.811, -1.596, 5.501], [-13.494, -20.626, 18.246], [-9.663, -18.242, 18.268], [-13.515, -15.732, 18.267], [-13.498, -25.507, 18.199], [-17.42, -23.015, 18.293], [-13.521, -30.331, 18.212], [-17.414, -27.786, 18.27], [-14.752, -23.068, 19.722], [-10.892, -20.615, 19.816], [-14.757, -18.197, 19.734], [-14.76, -27.888, 19.723], [-10.912, -25.421, 19.794], [-10.887, -15.813, 19.772], [-18.661, -30.216, 19.758], [-15.823, -20.638, 22.294], [-11.949, -18.229, 22.294], [-8.074, -15.82, 22.294], [-15.823, -25.455, 22.294], [-11.949, -23.046, 22.294], [-15.823, -30.272, 22.294], [-11.949, -27.863, 22.294], [-13.24, -20.638, 23.907], [-9.366, -18.229, 23.907], [-13.24, -15.82, 23.907], [-13.24, -25.455, 23.907], [-17.114, -23.046, 23.907], [-13.24, -30.272, 23.907], [-17.114, -27.863, 23.907], [-14.532, -23.046, 26.305], [-10.657, -20.638, 26.305], [-14.532, -18.229, 26.305], [-14.532, -27.863, 26.305], [-10.657, -25.455, 26.305], [-10.657, -15.82, 26.305], [-18.406, -30.272, 26.305], [-15.823, -20.638, 27.918], [-11.949, -18.229, 27.918], [-8.074, -15.82, 27.918], [-15.823, -25.455, 27.918], [-11.949, -23.046, 27.918], [-15.823, -30.272, 27.918], [-11.949, -27.863, 27.918]]}, "structure_relaxed_by_DFT": {"cell_angstrom": [[-7.749, 0.0, 0.0], [-3.874, -16.86, 0.0], [0.0, 0.0, 33.418]], "elements": ["Ti", "Ti", "Ti", "Ti", "Ti", "Ti", "Ti", "Ti", "O", "O", "O", "O", "O", "O", "O", "O", "O", "O", "O", "O", "O", "O", "O", "O", "Pb", "Pb", "Pb", "Pb", "Pb", "Pb", "Pb", "Pb", "O", "O", "O", "O", "O", "O", "O", "O", "Ti", "Ti", "Ti", "Ti", "Ti", "Ti", "Ti", "Ti", "O", "O", "O", "O", "O", "O", "O", "O", "O", "O", "O", "O", "O", "O", "O", "O", "Pb", "Pb", "Pb", "Pb", "Pb", "Pb", "Pb", "Pb", "O", "O", "O", "O", "O", "O", "O", "O", "Ti", "Ti", "Ti", "Ti", "Ti", "Ti", "Ti", "Ti", "O", "O", "O", "O", "O", "O", "O", "O", "O", "O", "O", "O", "O", "O", "O", "O", "Pb", "Pb", "Pb", "Pb", "Pb", "Pb", "Pb", "Pb", "O", "O", "O", "O", "O", "O", "O", "O", "Bi", "Bi", "Bi", "Bi", "Bi", "Bi", "Bi", "Bi", "Bi", "Bi", "Bi", "Bi", "Bi", "Bi", "Bi", "Bi", "Bi", "Bi", "Bi", "Bi", "Bi", "Bi", "Bi", "Bi", "Bi", "Bi", "Bi", "Bi", "Bi", "Bi", "Bi", "Bi", "Bi", "Bi", "Bi", "Bi", "Bi", "Bi", "Bi", "Bi", "Bi", "Bi"], "positions_angstrom": [[-5.817, -14.614, 15.019], [-5.819, -10.382, 15.046], [-5.823, -6.16, 15.063], [-9.697, -14.599, 15.057], [-9.694, -10.363, 15.034], [-1.944, -6.139, 15.006], [-1.944, -1.921, 14.993], [-5.825, -1.936, 15.062], [-5.816, -16.377, 15.025], [-5.815, -12.138, 15.056], [-5.816, -7.91, 15.096], [-9.687, -16.348, 15.112], [-9.686, -12.118, 15.097], [-1.939, -7.902, 15.066], [-1.943, -3.693, 15.035], [-5.814, -3.687, 15.112], [-7.735, -14.285, 15.219], [-7.751, -10.054, 15.23], [-7.767, -5.828, 15.236], [-3.889, -14.283, 15.231], [-3.875, -10.051, 15.222], [-3.865, -5.828, 15.215], [-3.862, -1.623, 15.201], [-7.77, -1.623, 15.226], [-7.758, -12.597, 13.359], [-7.746, -8.378, 13.339], [-7.74, -4.157, 13.346], [-3.879, -12.596, 13.351], [-3.891, -8.377, 13.343], [-3.899, -4.154, 13.36], [-7.775, -16.806, 13.331], [-3.865, -16.807, 13.316], [-5.807, -14.264, 13.213], [-5.814, -10.037, 13.221], [-5.82, -5.825, 13.229], [-9.691, -14.274, 13.234], [-9.685, -10.056, 13.222], [-1.933, -5.836, 13.208], [-1.931, -1.618, 13.194], [-5.821, -1.616, 13.225], [-5.814, -14.598, 11.23], [-5.813, -10.384, 11.237], [-5.813, -6.166, 11.24], [-9.687, -14.594, 11.236], [-9.687, -10.387, 11.232], [-1.94, -6.171, 11.226], [-1.94, -1.962, 11.222], [-5.814, -1.957, 11.236], [-5.81, -16.359, 11.26], [-5.811, -12.145, 11.268], [-5.813, -7.928, 11.269], [-9.689, -16.357, 11.264], [-9.687, -12.149, 11.263], [-1.937, -7.933, 11.263], [-1.937, -3.721, 11.255], [-5.815, -3.717, 11.262], [-7.751, -14.241, 11.269], [-7.751, -10.026, 11.267], [-7.75, -5.81, 11.263], [-3.874, -14.239, 11.267], [-3.874, -10.025, 11.269], [-3.876, -5.812, 11.267], [-3.877, -1.597, 11.265], [-7.749, -1.595, 11.261], [-7.749, -12.668, 9.332], [-7.749, -8.453, 9.332], [-7.749, -4.238, 9.332], [-3.874, -12.668, 9.332], [-3.874, -8.453, 9.332], [-3.874, -4.238, 9.332], [-3.874, -0.023, 9.332], [-7.749, -0.023, 9.332], [-5.812, -14.251, 9.332], [-5.812, -10.036, 9.332], [-5.812, -5.821, 9.332], [-9.686, -14.251, 9.332], [-9.686, -10.036, 9.332], [-1.937, -5.821, 9.332], [-1.937, -1.606, 9.332], [-5.812, -1.606, 9.332], [-5.812, -14.628, 7.343], [-5.812, -10.413, 7.343], [-5.812, -6.198, 7.343], [-9.686, -14.628, 7.343], [-9.686, -10.413, 7.343], [-1.937, -6.198, 7.343], [-1.937, -1.983, 7.343], [-5.812, -1.983, 7.343], [-5.81, -16.406, 7.339], [-5.81, -12.191, 7.339], [-5.81, -7.976, 7.339], [-9.684, -16.406, 7.339], [-9.684, -12.191, 7.339], [-1.935, -7.976, 7.339], [-1.935, -3.761, 7.339], [-5.81, -3.761, 7.339], [-7.748, -14.23, 7.377], [-7.748, -10.015, 7.377], [-7.748, -5.8, 7.377], [-3.874, -14.23, 7.377], [-3.874, -10.015, 7.377], [-3.874, -5.8, 7.377], [-3.874, -1.585, 7.377], [-7.748, -1.585, 7.377], [-7.752, -12.861, 5.5], [-7.752, -8.646, 5.5], [-7.752, -4.431, 5.5], [-3.878, -12.861, 5.5], [-3.878, -8.646, 5.5], [-3.878, -4.431, 5.5], [-3.878, -0.216, 5.5], [-7.752, -0.216, 5.5], [-5.811, -14.241, 5.501], [-5.811, -10.026, 5.501], [-5.811, -5.811, 5.501], [-9.686, -14.241, 5.501], [-9.686, -10.026, 5.501], [-1.937, -5.811, 5.501], [-1.937, -1.596, 5.501], [-5.811, -1.596, 5.501], [-13.416, -20.659, 18.067], [-9.599, -18.21, 18.163], [-13.443, -15.788, 18.136], [-13.426, -25.499, 18.041], [-17.352, -23.013, 18.198], [-13.452, -30.28, 18.093], [-17.341, -27.827, 18.184], [-14.67, -23.081, 19.648], [-10.836, -20.606, 19.729], [-14.686, -18.238, 19.662], [-14.68, -27.873, 19.675], [-10.855, -25.434, 19.719], [-10.819, -15.793, 19.708], [-18.594, -30.254, 19.704], [-15.844, -20.629, 22.09], [-11.97, -18.22, 22.09], [-8.095, -15.812, 22.09], [-15.844, -25.446, 22.09], [-11.97, -23.038, 22.09], [-15.844, -30.263, 22.09], [-11.97, -27.855, 22.09], [-13.261, -20.629, 23.703], [-9.387, -18.22, 23.703], [-13.261, -15.812, 23.703], [-13.261, -25.446, 23.703], [-17.136, -23.038, 23.703], [-13.261, -30.263, 23.703], [-17.136, -27.855, 23.703], [-14.553, -23.038, 26.101], [-10.678, -20.629, 26.101], [-14.553, -18.22, 26.101], [-14.553, -27.855, 26.101], [-10.678, -25.446, 26.101], [-10.678, -15.812, 26.101], [-18.427, -30.263, 26.101], [-15.844, -20.629, 27.714], [-11.97, -18.22, 27.714], [-8.095, -15.812, 27.714], [-15.844, -25.446, 27.714], [-11.97, -23.038, 27.714], [-15.844, -30.263, 27.714], [-11.97, -27.855, 27.714]]}, "run_times": ["search of a film's placings with PET-MAD (162 atoms): 202 s on 16 vCPUs (AMD EPYC).", "r²SCAN+rVV10 relaxation of a slab, 5 runs (42 to 162 atoms): 54 to 584 s each on 16 vCPUs (AMD EPYC).", "r²SCAN+rVV10 levels of a slab (162 atoms): 200 s on 16 vCPUs (AMD EPYC)."]}